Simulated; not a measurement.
{"formula": "La2O3", "space_group": "P-3m1", "property": "point defect", "of": {"defect": "S on O's site", "site": ["O", "1a", 0, 0, 0]}, "method": {"name": "HSE06 supercell at one k-point, with the atoms relaxed from where r²SCAN left them after a search in PBEsol, and corrected for its size, with r²SCAN's changes of energy in a larger supercell of 120 atoms", "program": "VASP 6.6.1, with our DFT code for the band gap and the permittivities, and pydefect 0.10.1 for the correction", "known_error": "This sort of defect wasn't checked systematically, but donors' levels deeper than 0.1 eV were 0.3 eV from measured ones on average, and anion vacancies' 0.5 eV; those tests had no larger supercell and no relaxation in the hybrid."}, "notes": ["The remaining notes are on the crystal's structure and ground state.", "The gap in r²SCAN is typically 20 to 30% too narrow, by our tests."], "caution": "Some of these results are doubtful; see the notes after them.", "values": {"host_band_gap_eV": 5.28, "stable_charges": null, "transition_levels": [{"charges": "+4/+3", "above_valence_band_eV": null, "below_conduction_band_eV": null}, {"charges": "+3/+2", "above_valence_band_eV": null, "below_conduction_band_eV": null}, {"charges": "+2/0", "above_valence_band_eV": null, "below_conduction_band_eV": null}]}, "structure": {"cell": {"a": 3.935, "c": 6.126}, "sites": [["La", "2d", "1/3", "2/3", 0.2461], ["O", "1a", 0, 0, 0], ["O", "2d", "1/3", "2/3", 0.6461]], "relaxed_in": "r²SCAN", "starting_structure": "a calculated one from the Materials Project"}, "ground_state": {"method": "r²SCAN", "program": "our DFT code", "energy_above_hull_meV_per_atom": 0, "magnetic_order": "none"}, "notes_on_the_results": {"notes": ["Charges from +4 to −2 were calculated, in a supercell of 60 atoms whose images lie 10.0 Å apart. There, at one mean-value k-point, away from Γ, VASP relaxed 58 defect structures with PBEsol, and then, with r²SCAN, the best at each charge that the defect held. A relaxation stops, often at its first step in the second functional, once it is predicted to gain under 4 meV more in the first or 8 meV in the second, and that gain is counted. One that runs out of steps may have up to 50 meV left. The size correction (after Kumagai and Oba) uses a static permittivity of 26 to 27 by axis. Each of two sites of O had its own search through the charges. The numbers here are for the site O1, on which the defect costs least in r²SCAN, to within 0.1 eV, in mid-gap.", "VASP then relaxed the perfect cell and eight of the defect's structures in HSE06, on the same lattice. The perfect cell's atoms moved by up to 0.01 Å, which gained 0.01 eV, and the defect's structures were given the same moves beforehand. The valence-band top is the perfect cell's highest level, moved by r²SCAN's step from its k-point to the true top. The gap of 5.28 eV is HSE06's by our DFT code on r²SCAN's structure, less the 0.01 eV by which relaxing narrowed it at the cell's k-point.", "The study in r²SCAN has these doubts. At a charge of +2, but for the move of the valence-band top to HSE06's, holes are bound hardly more deeply than in the perfect crystal, if at all, and may lie on the host. So that charge isn't counted. Whether a charge more positive than 0 is stable isn't known, since that turns on an energy that this method can't give. The hybrid started only from its structures, so a level beside a charge of +2 isn't settled here either.", "A charge of −2 isn't counted, since its last carriers may belong to the host, and stay near the defect only in so small a cell. But it may be a real state of the defect.", "With r²SCAN, VASP also relaxed the states that are stable or nearly so in a larger supercell, of 120 atoms whose images lie 13.6 Å apart, and corrected them likewise. That changed their energies by +0.09 eV at +2, +0.04 eV at +1, −0.01 eV at 0, −0.06 eV at −1 and +0.08 eV at −2. HSE06 wasn't run in that cell, and its energies at those charges are given the same changes.", "As the Fermi level rises through the gap, the defect's charge seems to go from +4 to +3, then +2, then 0, then −2. (+4/+3) isn't settled, and came out 0.09 eV above the valence-band top and 5.19 eV below the conduction-band bottom. (+3/+2) isn't settled, and came out 0.46 eV above the valence-band top and 4.82 eV below the conduction-band bottom. (+2/0) isn't settled, and came out 1.22 eV above the valence-band top and 4.06 eV below the conduction-band bottom. It takes more than one electron at once (negative U), and there the charge +1 lies 0.81 eV higher. (0/−2) isn't settled, and came out 5.06 eV above the valence-band top and 0.22 eV below the conduction-band bottom. It takes more than one electron at once, but there the charge −1 lies 0.07 eV higher, so near that a negative U isn't shown.", "Counting from the valence-band top, the study from r²SCAN's energies, in HSE06's gap of 5.29 eV on r²SCAN's structure, has (+2/0) at 1.13 eV. Not all of that study's levels are settled.", "At a charge of 0, it has 6 La at 2.86 Å and 6 O at 3.19 Å, where O had 6 La at 2.73 Å and 6 O at 3.14 Å. At a charge of −2, it has 6 La at 2.84 to 2.90 Å and 6 O at 3.15 to 3.20 Å, where O had 6 La at 2.73 Å and 6 O at 3.14 Å. At a charge of +2, it has 6 O at 1.68 to 3.20 Å and 4 La at 2.83 to 2.91 Å, where O had 6 La at 2.73 Å and 6 O at 3.14 Å (of which 2 La are now 2.96 to 3.00 Å away), and one O atom has moved 1.5 Å towards the defect's site. At a charge of +3, with one unpaired electron and 77% of the atoms' spin on one S and two O, it has 6 O at 1.58 to 3.16 Å and 2 La at 2.92 Å, where O had 6 La at 2.73 Å and 6 O at 3.14 Å (of which 4 La are now 2.94 to 3.08 Å away), and one O atom has moved 1.7 Å towards the defect's site. At a charge of +4, with two unpaired electrons and 77% of the atoms' spin on one S and two O, it has 6 O at 1.56 to 3.28 Å and 3 La at 2.85 to 2.88 Å, where O had 6 La at 2.73 Å and 6 O at 3.14 Å (of which 3 La are now 3.09 to 3.18 Å away), and lies 0.3 Å off the site, and one O atom has moved 1.8 Å towards the defect's site.", "The defect's own relaxation in HSE06 gained 0.28 eV at +4, 0.09 eV at +3, 0.03 eV at +2, 0.08 eV at +1, 0.00 eV at 0, 0.04 eV at −1 and 0.02 eV at −2.", "The following capture's numbers are only for information, and aren't settled, since its level isn't. At a charge of +3 the defect can capture an electron from the conduction-band bottom, which frees 4.82 eV. The atoms then move, by 3.2 amu^½ Å in mass-weighted distance, and give 0.96 eV to phonons, so the emission peaks at 3.86 eV. Of that relaxation, 0.34 eV is the correction for the cell's size, mostly for the ions' polarisation beyond it. The motion and its forces are only those within the cell. By the forces that set off that motion, the phonons' mean energy is 63 meV, and so the Huang–Rhys factor is 15. That makes the band 0.58 eV wide at half its height in the cold, and 0.63 eV at 300 K. The two states' parabolas cross 3.9 eV up, which is the classical barrier to capture without light. Any error in HSE06's gap passes into these energies.", "Much of the conduction-band bottom lies on La, whose 4f levels r²SCAN misplaces, so the defect's levels are less sure than usual. That near the valence-band top, and at so high a charge, (+4/+3) may not lie in the gap at all, given the error of the correction for the cell's size. That near the conduction-band bottom, and at so high a charge, (0/−2) may not lie in the gap at all, given the error of the correction for the cell's size.", "The levels on the other site are only for information, and are from r²SCAN's energies in the first supercell, counted from HSE06's valence-band top. On O2 it costs 1.64 eV more in mid-gap, and has (+4/0) at 1.71 eV; (0/−1) at 4.75 eV.", "No charge more positive than +4 was calculated, though it may reach one, so a level may be missing. Each charge's spin was chosen in PBEsol, at a k-point that splits degenerate levels, so a higher one may be the true one. An electron that might trap itself beside it wasn't sought. Only the nearest neighbours are listed, so longer bonds may be left out. An element's sites are numbered in the order in which the structure lists them.", "HSE06 often makes so wide a gap too narrow, by a few tenths of an eV or, in the widest, by over 2 eV, so levels may lie further from one edge or both than is given, and one just inside the true gap may be missed."]}, "run_times": {"this_property": ["Our DFT code, r²SCAN single point (5 atoms, 144 k-points): 5 s on 4 vCPUs (AMD EPYC).", "Our DFT code, HSE06 single point with band energies (5 atoms, 75 k-points, bands at 7 k-points): 27 s on 16 vCPUs (AMD EPYC).", "Our DFT code, r²SCAN single point with band energies (5 atoms, 288 k-points, bands at 4 k-points): 5 s on 4 vCPUs (AMD EPYC).", "Our DFT code, r²SCAN DFPT Γ-point phonons, permittivity and Born charges with their ground state (5 atoms, 144 k-points, further k-points of its own for the field's response): 17 s on 4 vCPUs (AMD EPYC).", "pydefect, finite-size charge corrections, 85 runs: 2 to 6 s each on 4 vCPUs, summing to 3.2 min.", "Its runs, timed or not, include those on the perfect crystal, and the semilocal search for the defect's structures."]}}